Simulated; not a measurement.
{"formula": "CsEr3Se5", "space_group": "Pnma", "property": "band gap", "method": {"name": "HSE06, without phonons or spin–orbit coupling", "program": "our DFT code", "known_error": "In our tests on six semiconductors with 4f electrons in the core, HSE06's gap was narrower than the measured one, mostly an edge of absorption, by 0.35 eV on average and by up to 0.6."}, "notes": ["Real 4f levels can lie within the gap, and absorb light below it.", "The remaining notes are on the crystal's structure and ground state.", "Er is calculated as trivalent, with its 4f electrons held in the core, so their moment and levels are left out. Its PAW file is pslibrary's, regenerated with an added f projector that was set by agreement with VASP."], "structure": {"cell": {"a": 22.037, "b": 4.072, "c": 12.056}, "sites": [["Cs", "4c", 0.0888, 0.25, 0.1399], ["Er", "4c", 0.1761, 0.25, 0.7971], ["Er", "4c", 0.1963, 0.25, 0.4528], ["Er", "4c", 0.446, 0.25, 0.1098], ["Se", "4c", 0.0488, 0.25, 0.7702], ["Se", "4c", 0.0682, 0.25, 0.4459], ["Se", "4c", 0.303, 0.25, 0.7985], ["Se", "4c", 0.3163, 0.25, 0.124], ["Se", "4c", 0.3228, 0.25, 0.4524]], "relaxed_in": "r²SCAN+rVV10", "starting_structure": "a calculated one from the Materials Project"}, "values": {"band_gap_eV": 2.24, "gap_type": "direct", "valence_top_at": "Γ", "conduction_bottom_at": "Γ", "least_direct_gap_eV": 2.24}, "ground_state": {"method": "r²SCAN+rVV10", "program": "our DFT code", "energy_above_hull_meV_per_atom": 0, "band_gap_eV": 1.83, "magnetic_order_without_4f_moments": "none"}, "run_times": {"this_property": ["Our DFT code, HSE06 single point with band energies (36 atoms, 6 k-points, bands at 5 k-points): 9.7 min on 32 vCPUs (AMD EPYC)."]}}